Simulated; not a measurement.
{"formula": "C15H15N5O4", "space_group": "P-1", "property": "refractive index and optical absorption", "method": {"name": "r²SCAN+rVV10 by independent particles, moved to HSE06's gap, without excitons, local fields, phonons or spin–orbit coupling", "program": "dft", "known_error": "In our tests on three crystals of molecules or rare-gas atoms the refractive index was 6 to 9% too high, partly because their relaxed cells are denser than the measured ones."}, "notes": ["Local fields, which are strong in a molecule or a molecular ion, would lower the index most along its bonds, and can halve the birefringence, though they hardly changed a carbonate's.", "The onsets rest on HSE06's gap, which is too narrow in such crystals, and leave out excitons, which lower a real edge and so take back much of that error, or reverse it. In our two tests, that gap lay 0.3 and 0.4 eV above the measured edge of absorption.", "Coordinates of k are in the reciprocal axes of the conventional cell."], "caution": "The crystal's structure or ground state is in some doubt; see the notes after the results.", "values": {"refractive_index_at_long_wavelengths": 2.08, "electronic_permittivity": 4.33, "refractive_index_at_589_nm": 3.53, "refractive_index_at_589_nm_by_polarisation": {"nearly perpendicular to the bc plane": 1.76, "at 9° from c": 2.61, "at 38° from b": 5.24}, "birefringence_at_long_wavelengths": 0.854, "birefringence_at_589_nm": 3.481, "abbe_number": null, "onset_of_direct_absorption_at_1_per_μm_eV": 2.12, "onset_above_band_gap_eV": 0.04, "onset_of_direct_absorption_at_10_per_μm_eV": 2.13, "direct_absorption_at_589_nm_per_μm": 0, "efficiency_of_an_ideal_solar_cell_0.5_μm_thick_by_direct_absorption_percent": 19.7}, "structure": {"cell": {"a": 6.948, "b": 10.84, "c": 11.213, "alpha": 118.82, "beta": 88.94, "gamma": 107.31}, "sites": [["C", "2i", 0.0598, 0.2782, 0.504], ["C", "2i", 0.2241, 0.7178, 0.1218], ["C", "2i", 0.2241, 0.85, 0.129], ["C", "2i", 0.2297, 0.5981, 0.997], ["C", "2i", 0.2342, 0.6079, 0.8772], ["C", "2i", 0.2366, 0.7385, 0.883], ["C", "2i", 0.2323, 0.8614, 0.0082], ["C", "2i", 0.2094, 0.9595, 0.3674], ["C", "2i", 0.23, 0.414, 0.3967], ["C", "2i", 0.2541, 0.1377, 0.9287], ["C", "2i", 0.2849, 0.5498, 0.5194], ["C", "2i", 0.2871, 0.4112, 0.2743], ["C", "2i", 0.3882, 0.6816, 0.5203], ["C", "2i", 0.3885, 0.5438, 0.2758], ["C", "2i", 0.4368, 0.6787, 0.3981], ["H", "2i", 0.0159, 0.6395, 0.4412], ["H", "2i", 0.0493, 0.8328, 0.5338], ["H", "2i", 0.0729, 0.8698, 0.3553], ["H", "2i", 0.19, 0.2982, 0.5719], ["H", "2i", 0.2172, 0.707, 0.2128], ["H", "2i", 0.2275, 0.4951, 0.9916], ["H", "2i", 0.2363, 0.5121, 0.7808], ["H", "2i", 0.2033, 0.0655, 0.4491], ["H", "2i", 0.2169, 0.1758, 0.1598], ["H", "2i", 0.2383, 0.7506, 0.7925], ["H", "2i", 0.2469, 0.5521, 0.6141], ["H", "2i", 0.3461, 0.9407, 0.3914], ["H", "2i", 0.4285, 0.7869, 0.6166], ["H", "2i", 0.4335, 0.5393, 0.1813], ["H", "2i", 0.5172, 0.7804, 0.397], ["O", "2i", 0.1236, 0.2811, 0.3834], ["O", "2i", 0.2158, 0.9703, 0.2454], ["O", "2i", 0.247, 0.2548, 0.8035], ["O", "2i", 0.2972, 0.0414, 0.6996], ["N", "2i", 0.2288, 0.9948, 0.0218], ["N", "2i", 0.2521, 0.0052, 0.9128], ["N", "2i", 0.2449, 0.2728, 0.1556], ["N", "2i", 0.2672, 0.1452, 0.8024], ["N", "2i", 0.2614, 0.2653, 0.0369]], "relaxed_in": "r²SCAN+rVV10", "starting_structure": "a measured one from the Crystallography Open Database"}, "ground_state": {"method": "r²SCAN+rVV10", "program": "dft", "energy_above_hull_meV_per_atom": 390, "magnetic_order": "none"}, "notes_on_the_results": {"notes": ["Every transition is moved up by 0.58 eV, which makes the least direct gap 2.12 eV, as in HSE06. The band gap in HSE06 is 2.08 eV, and without phonons nothing is absorbed between the two.", "The transition across r²SCAN+rVV10's least direct gap, at the zone-boundary point k = (0.5, 0, −0.5), is forbidden or nearly so: its Kane energy 2|p|²/m is under 0.01 eV. The first transition at that point whose mean Kane energy is 1 eV or more lies 2.95 eV higher. But absorption is strong just above that gap, so the transition across the least direct gap doesn't describe the edge.", "The polarisations' onsets lie close together: their spread, from where one reaches 1 per μm to where all do, is 0.05 eV.", "Up to 9 eV, the mean ε₂, smoothed by 0.1 eV, has 5 peaks, of which the lowest in energy and the most prominent are 7.6 at 2.2 eV, 5.5 at 2.8 eV, 3.3 at 5.3 eV and 1.1 at 7.5 eV.", "The mean index doesn't rise from 656 nm to 486, where it is 2.59 and 1.80, so it has no Abbe number.", "Sunlight (AM1.5G) offers 12.9 mA/cm² above the band gap of 2.08 eV, of which a film 500 nm thick on a mirror, with no reflection at its front, absorbs 12.0. With only the radiative loss of a perfect absorber with that gap, a film's efficiency would be 19.7%.", "The remaining notes are on the crystal's structure and ground state.", "Its volume ends 5% smaller than in the measured structure from which it began. The calculation leaves out thermal and zero-point expansion.", "In our tests on crystals of molecules, so narrow a gap in r²SCAN+rVV10 was typically 25 to 40% narrower than HSE06's, which may itself be too narrow."]}, "run_times": {"this_property": ["HSE06 single point with band energies (78 atoms, 18 k-points, bands at 7 k-points): 77 s on 32 vCPUs (Intel Xeon).", "r²SCAN+rVV10 single point with independent-particle optics (78 atoms, 36 k-points, 301 bands, k·p interpolation between the k-points): 88 s on 16 vCPUs (Intel Xeon).", "r²SCAN+rVV10 single point with independent-particle optics (78 atoms, 36 k-points, 1 k-point for the optics, 99 empty bands): 78 s on 16 vCPUs (Intel Xeon).", "Together these used 85 vCPU-minutes."]}}